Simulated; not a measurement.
{"formula": "La2IrPt", "space_group": "Amm2", "property": "orbital make-up of the electronic states", "method": {"name": "r²SCAN, with Löwdin's projections of the states", "program": "our DFT code", "known_error": "In our tests on 61 crystals, our DFT code and VASP agreed within 0.05 eV on a centre and 1 point on a share nine times in ten, but another choice of orbitals often changes a share by 10 to 60% of itself, and typically moves a centre by 0.1 eV, or by 0.3 for an early metal's d and 0.7 for a metal's p."}, "notes": ["Our DFT code projects the states on free atoms' orbitals, made orthogonal by Löwdin's method, and our own script averages over energy, so counts and shares are approximate.", "A shell's centre is the mean energy of the middle 80% of its filled states, over all its element's atoms, and its marks are the means around their 10% and 90% points. Its count includes its share of the bonds, so a formally empty shell has one too.", "Energies are from the Fermi level, and states are counted down to −12 eV, or −17 for La 5d. A shell may have gaps between its marks, so its centre is a mean and needn't be a level. Weight in a distant band can pull a mark far out, and the centre too.", "Densities of states are of both spins, and are converged to about 5%, except beside narrow peaks and in dips. Those at the Fermi level are averaged over about 0.1 eV, so beside a steep edge they take in its tail.", "The rest of the states lies in shells that aren't named, such as most elements' outer s, or in no orbital, as between the atoms. Most metals' empty p shells aren't projected on, so their neighbours' counts and shares take in part of that weight.", "The d shell of La is wide enough to take in part of the neighbours' states, so its weight in the filled states and at the Fermi level can be too high.", "The f shell of La is empty in the free atom, so its count is mixed in from other states, and its weight in the filled states and at the Fermi level depends much on the projection.", "These states are calculated without spin–orbit coupling, which would split Ir 5d and Pt 5d."], "structure": {"cell": {"a": 4.369, "b": 4.022, "c": 11.186}, "sites": [["La", "2a", 0, 0, 0], ["La", "2b", 0.5, 0, 0.2765], ["Ir", "2a", 0, 0, 0.7335], ["Pt", "2b", 0.5, 0, 0.5534]], "relaxed_in": "r²SCAN", "starting_structure": "a calculated one from the Alexandria database"}, "values": {"filled_shells": {"La 5d": {"electrons_per_atom": 2.1, "centre_eV": -2.72, "lower_mark_eV": -4.6, "upper_mark_eV": -0.7}, "La 4f": {"electrons_per_atom": 0.2, "centre_eV": -2.13, "lower_mark_eV": -3.9, "upper_mark_eV": -0.7}, "Ir 5d": {"electrons_per_atom": 8.1, "centre_eV": -2.13, "lower_mark_eV": -3.7, "upper_mark_eV": -1.4}, "Pt 5d": {"electrons_per_atom": 8.9, "centre_eV": -3.48, "lower_mark_eV": -4.3, "upper_mark_eV": -2.0}}, "states_at_the_fermi_level_per_eV_per_atom": 0.49, "mean_states_per_eV_per_atom_in_ranges_from_the_fermi_level": {"−1.5 to 0 eV": 0.56, "−0.3 to 0 eV": 0.43, "0 to 0.3 eV": 0.6, "0 to 1.5 eV": 0.77}, "shares_at_the_fermi_level_percent": {"La 5d": 58, "Ir 5d": 9, "La 4f": 6, "Pt 5d": 4, "the rest": 23}, "states_at_the_fermi_level_per_eV_per_atom_of_its_element": {"La 5d": 0.56, "La 4f": 0.055, "Ir 5d": 0.18, "Pt 5d": 0.081}}, "ground_state": {"method": "r²SCAN", "program": "our DFT code", "energy_above_hull_meV_per_atom": 19, "magnetic_order": "none"}, "notes_on_the_results": {"notes": ["Within 1.5 eV of the Fermi level the density of states, per eV and atom and averaged over about 0.1 eV, is highest (2.36) at the lower end of that range. Within 1.5 eV of the Fermi level it is lowest (0.060) at −0.90 eV.", "The remaining notes are on the crystal's structure and ground state.", "The crystal lies 19 meV per atom above another structure of this formula, one built by analogy with a form of IrPtSn₂, in space group P-3m1."]}, "run_times": {"this_property": ["Our DFT code, r²SCAN single point with density of states (4 atoms, 648 k-points, 4,335-point k-mesh for the density of states): 34 s on 16 vCPUs (AMD EPYC)."]}}